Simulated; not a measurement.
{"formula": "Y2W4Al3C3", "space_group": "C2/c", "property": "orbital make-up of the electronic states", "method": {"name": "r²SCAN, with Löwdin's projections of the states", "program": "our DFT code", "known_error": "In our tests on 61 crystals, our DFT code and VASP agreed within 0.05 eV on a centre and 1 point on a share nine times in ten, but another choice of orbitals often changes a share by 10 to 60% of itself, and typically moves a centre by 0.1 eV, or by 0.3 for an early metal's d and 0.7 for a metal's p."}, "notes": ["Our DFT code projects the states on free atoms' orbitals, made orthogonal by Löwdin's method, and our own script averages over energy, so counts and shares are approximate.", "A shell's centre is the mean energy of the middle 80% of its filled states, over all its element's atoms, and its marks are the means around their 10% and 90% points. Its count includes its share of the bonds, so a formally empty shell has one too.", "Energies are from the Fermi level, and states are counted down to −17 eV. A shell may have gaps between its marks, so its centre is a mean and needn't be a level. Weight in a distant band can pull a mark far out, and the centre too.", "Densities of states are of both spins, and are converged to about 5%, except beside narrow peaks and in dips. Those at the Fermi level are averaged over about 0.1 eV, so beside a steep edge they take in its tail.", "The rest of the states lies in shells that aren't named, such as most elements' outer s, or in no orbital, as between the atoms. Most metals' empty p shells aren't projected on, so their neighbours' counts and shares take in part of that weight.", "The d shell of Y is wide enough to take in part of the neighbours' states, so its weight in the filled states and at the Fermi level can be too high.", "These states are calculated without spin–orbit coupling, which would split W 5d."], "structure": {"cell": {"a": 9.517, "b": 5.499, "c": 14.118, "beta": 103.59}, "sites": [["Y", "8f", 0.0386, 0.0805, 0.8808], ["W", "8f", 0.1097, 0.4016, 0.0768], ["W", "8f", 0.2305, 0.4244, 0.423], ["Al", "4e", 0, 0.4195, 0.25], ["Al", "8f", 0.2478, 0.1597, 0.2519], ["C", "4c", 0.25, 0.25, 0], ["C", "8f", 0.0872, 0.2606, 0.4999]], "relaxed_in": "r²SCAN", "starting_structure": "a calculated one from the Open Quantum Materials Database"}, "values": {"filled_shells": {"Y 4d": {"electrons_per_atom": 2.2, "centre_eV": -2.87, "lower_mark_eV": null, "upper_mark_eV": -0.4}, "W 5d": {"electrons_per_atom": 4.8, "centre_eV": -3.43, "lower_mark_eV": -7.8, "upper_mark_eV": -0.6}, "Al 3p": {"electrons_per_atom": 2.4, "centre_eV": -3.28, "lower_mark_eV": -7.1, "upper_mark_eV": -1.1}, "C 2p": {"electrons_per_atom": 3.2, "centre_eV": -5.01, "lower_mark_eV": -6.7, "upper_mark_eV": -2.7}}, "states_at_the_fermi_level_per_eV_per_atom": 0.49, "mean_states_per_eV_per_atom_in_ranges_from_the_fermi_level": {"−1.5 to 0 eV": 0.44, "−0.3 to 0 eV": 0.51, "0 to 0.3 eV": 0.45, "0 to 1.5 eV": 0.41}, "shares_at_the_fermi_level_percent": {"W 5d": 61, "Y 4d": 16, "Al 3p": 9, "C 2p": 5, "the rest": 8}, "states_at_the_fermi_level_per_eV_per_atom_of_its_element": {"Y 4d": 0.48, "W 5d": 0.9, "Al 3p": 0.18, "C 2p": 0.099}}, "ground_state": {"method": "r²SCAN", "program": "our DFT code", "energy_above_hull_meV_per_atom": 0, "magnetic_order": "none"}, "notes_on_the_results": {"notes": ["Part of Y 4d lies far down, among the s bands, which pull its lower mark down to −8.4 eV, so that isn't given as a value.", "Within 1.5 eV of the Fermi level the density of states, per eV and atom and averaged over about 0.1 eV, is highest (0.59) at −0.55 eV. Within 1.5 eV of the Fermi level it is lowest (0.25) at −0.90 eV."]}, "run_times": {"this_property": ["Our DFT code, r²SCAN single point with density of states (24 atoms, 8×8×8 k-mesh, 14×14×14 k-mesh for the density of states): 19 min on 16 vCPUs (AMD EPYC)."]}}